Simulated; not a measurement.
{"formula": "InGa3N4", "space_group": "P3m1", "property": "point defect", "of": {"defect": "N vacancy", "site": ["N", "1b", "1/3", "2/3", 0.9181]}, "method": {"name": "r²SCAN supercell at one k-point, searched from several starting structures in PBEsol, corrected for its size, and set against HSE06's band edges", "program": "VASP 6.6.1, with our DFT code for the band edges and the permittivity, and pydefect 0.10.1 for the correction", "known_error": "Seven anion vacancies' levels were 0.6 eV from measured ones on average; formation energies were 0.5 eV off for Schottky and Frenkel pairs, nearly all in halides, and a like calculation of neutral oxygen vacancies was 0.8 eV off."}, "caution": "Some of these results are doubtful; see the notes after them.", "values": {"host_band_gap_eV": 1.86, "stable_charges": [1, 0], "further_charges_may_be_stable": true, "transition_levels": [{"charges": "+1/0", "above_valence_band_eV": 1.84, "below_conduction_band_eV": 0.02, "kind": "shallow donor"}], "formation_energy_with_fermi_level_at_valence_band_top_eV": {"+2": -0.35, "+1": -1.11, "0": 0.73}, "formation_energy_with_fermi_level_in_mid_gap_eV": -0.18, "growth_for_these_energies": {"chemical_potentials_from_elements_at_0_K_eV": {"N": -0.2}, "in_equilibrium_with": ["the phases into which the crystal would decompose, in its place", "elemental In", "solid InN from the Materials Project"]}}, "structure": {"cell": {"a": 3.267, "c": 10.718}, "sites": [["In", "1a", 0, 0, 0], ["Ga", "1a", 0, 0, 0.4997], ["Ga", "1b", "1/3", "2/3", 0.2605], ["Ga", "1b", "1/3", "2/3", 0.7387], ["N", "1a", 0, 0, 0.2031], ["N", "1a", 0, 0, 0.6814], ["N", "1b", "1/3", "2/3", 0.4422], ["N", "1b", "1/3", "2/3", 0.9181]], "relaxed_in": "r²SCAN", "starting_structure": "a calculated one from the Alexandria database"}, "ground_state": {"method": "r²SCAN", "program": "our DFT code", "energy_above_hull_meV_per_atom": 64, "magnetic_order": "none"}, "notes_on_the_results": {"notes": ["Charges from +3 to +1 were calculated, in a supercell of 72 atoms whose images lie 9.8 Å apart. There, at one mean-value k-point, away from Γ, VASP relaxed seven defect structures with PBEsol, and then, with r²SCAN, the best at each charge that the defect held. A relaxation stops, often at its first step in the second functional, once it is predicted to gain under 4 meV more in the first or 8 meV in the second, and that gain is counted. One that runs out of steps may have up to 50 meV left. The size correction (after Kumagai and Oba) uses a static permittivity of 10.8 to 11.2 by axis. Of three sites it is on the one that is lowest at a charge of +3, by 1.74 and 1.74 eV in PBEsol. Its other charges were started only there, and on another site its levels may differ. Of the four sites that N has, only three were calculated.", "Aligned by the mean electrostatic potential, HSE06's valence-band top lies 0.54 eV below r²SCAN's, and its conduction-band bottom 0.26 eV above r²SCAN's, whose gap is 1.05 eV with the supercell's settings. Unless it is said below, a deep level stays put while those edges move, so its depth changes by that edge's shift.", "The level (+1/0) is shallow: no supercell had that charge, and a hydrogen-like model with a calculated band mass of 0.15 free-electron masses binds it by roughly 0.017 eV.", "At a charge of +1, its nearest Ga (at first 1.92 Å away) moves about 0.4 Å outwards, and its 3 nearest In (at first 2.08 Å away) move about 0.15 Å inwards.", "By these energies the crystal can't form from N₂ at 1000 K and 1 bar (−1.03 eV for N), so, of the growths that its competing phases allow, the one that needs the least of that gas is taken, whether or not it is the best. These energies put the crystal 64 meV per atom above its competing phases of other formulas, so it is taken as level with them, which narrows the chemical potentials' range or fixes them.", "No run was made at a charge of 0, so a deeper state there isn't ruled out. No run was made at a negative charge, since the search stops where PBEsol shows no level of the defect's own for more electrons, so such a state isn't ruled out.", "With the Fermi level less than 1.11 eV above the valence-band top its energy is below zero, so it would form until it had pushed the Fermi level back. No growth is in equilibrium with so unstable a crystal. Its own atoms' chemical potentials are on average 0.06 eV higher than those that are used, and one element's may be many times that, which would shift the formation energies, but not the levels.", "At a charge of +2, where it isn't stable, the last carriers may be the band's own, which only so small a cell holds near the defect.", "The remaining notes are on the crystal's structure and ground state.", "At its size, the gap in r²SCAN is typically 20 to 40% too narrow, by our tests, and can be under half the real one."]}, "run_times": {"this_property": ["Our DFT code, r²SCAN single point (8 atoms, 144 k-points): 4 s on 4 vCPUs (AMD EPYC).", "Our DFT code, HSE06 single point (8 atoms, 192 k-points): 21 s on 16 vCPUs (AMD EPYC).", "Our DFT code, r²SCAN single point with band energies (8 atoms, 225 k-points, bands at 4 k-points): 5 s on 4 vCPUs (AMD EPYC).", "Our DFT code, r²SCAN DFPT Γ-point phonons, permittivity and Born charges with their ground state (8 atoms, 225 k-points, 972-point k-mesh for the density and further k-points of its own for the field's response): 68 s on 16 vCPUs (AMD EPYC).", "pydefect, finite-size charge corrections, 11 runs: 2 to 4 s each on 4 vCPUs, summing to 30 s.", "Its runs, timed or not, include those on the perfect crystal, and any on an element, but not those behind its hull of competing phases."]}}